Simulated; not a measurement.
{"formula": "Y4CBiSb", "space_group": "Cmcm", "property": "electric field gradients and quadrupole couplings", "method": {"name": "r²SCAN+rVV10", "program": "dft", "known_error": "In our tests on 74 crystals, none a known magnet or with a U, 83 quadrupole couplings lay typically 10% from the measured ones, but small ones can be far off, and in four salts with nearly degenerate d orbitals Fe's Mössbauer splittings were mostly 1.6 to 3 times too large."}, "notes": ["The gradients are for atoms at rest. Vzz is the tensor's principal value of largest size. A coupling is the size of eQVzz/h, for the isotope's tabulated quadrupole moment Q (Stone, IAEA, INDC(NDS)-0833, 2021, and for Bi arXiv:2503.19488). A site's number counts its element's sites in the structure's order. The gradients are calculated with harder PAW data than usual, which can change the gradients at elements other than Bi by about a tenth.", "Spin–orbit coupling is left out, which can move the gradients at and beside Bi and Sb. In our tests it moved some heavy elements' by next to nothing, and Bi's in Bi₂Se₃ by over half.", "The gradients are those of the magnetic state, whose order, uneven filling of the orbitals or slight distortion can give a site a gradient or an asymmetry that the structure's symmetry forbids. Where it makes a site's atoms differ, the largest is given. An NQR line leaves out the hyperfine field of that order, which would split it.", "The remaining notes are on the crystal's structure and ground state.", "r²SCAN+rVV10 can give a metal moments that are too large, or that the real one lacks, and can choose the wrong order."], "caution": "Some of these results are doubtful; see the notes after them.", "structure": {"cell": {"a": 6.759, "b": 15.849, "c": 6.76}, "sites": [["Y", "4c", 0, 0.0906, 0.25], ["Y", "4c", 0, 0.4065, 0.25], ["Y", "8d", 0.25, 0.25, 0], ["C", "4c", 0, 0.2493, 0.25], ["Bi", "4c", 0, 0.6056, 0.25], ["Sb", "4c", 0, 0.8913, 0.25]], "relaxed_in": "r²SCAN+rVV10", "starting_structure": "a calculated one from the Alexandria database"}, "values": {"sites": {"Y1": {"Vzz_1e21_V_per_m2": -12.6, "asymmetry": 0.01}, "Y2": {"Vzz_1e21_V_per_m2": -12.4, "asymmetry": 0.01}, "Y3": {"Vzz_1e21_V_per_m2": -26.0, "asymmetry": 0.11}, "C": {"Vzz_1e21_V_per_m2": 0.86, "asymmetry": 0.0}, "Bi": {"Vzz_1e21_V_per_m2": -16.5, "asymmetry": 0.04, "Vzz_axis": "along b (towards a neighbouring Y)", "isotope": "209Bi", "quadrupole_coupling_size_MHz": 169, "highest_NQR_line_MHz": 28.1}, "Sb": {"Vzz_1e21_V_per_m2": -7.91, "asymmetry": 0.03, "isotope": "121Sb", "quadrupole_coupling_size_MHz": 104, "highest_NQR_line_MHz": 31.2}}}, "ground_state": {"method": "r²SCAN+rVV10", "program": "dft", "energy_above_hull_meV_per_atom": 27, "magnetic_order": "ferromagnetic", "kind_of_order_is_decided_in_this_method": false}, "notes_on_the_results": {"notes": ["By Löwdin's projections, Bi's p orbital along the axis of Vzz holds 1.34 electrons, and the two across it 1.29 each on average. These counts move charge from anions to cations, so they compare only between sites with like neighbours, and to about 0.03 electron. In our tests an imbalance of under 0.2 electron followed the gradient poorly.", "At Y1, Y2, Y3, C and Sb, a coarser mesh of k-points may change the gradient by up to a quarter, or by 0.04 × 10²¹ V/m² where it is small."]}, "run_times": {"this_property": ["r²SCAN+rVV10 single point with electric field gradients, 2 runs (14 atoms, spin-polarised, 800 eV cutoff): 2.5 min (288 k-points) and 4.5 min (560 k-points) on 16 vCPUs (AMD EPYC).", "r²SCAN+rVV10 single point (14 atoms, 256 k-points, spin-polarised): 3.6 min on 16 vCPUs (AMD EPYC).", "Together these used 2.8 vCPU-hours."]}}